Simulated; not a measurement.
{"fragment": "CH3", "formula": "CH3", "face": "Ru(10-11)", "about": "Part of a network of reactions for the thermal atomic layer deposition of Ru on itself. The slab was cut from the crystal at rev-vdW-DF2's lattice (a = 2.711, c = 4.276 Å), and is 6.5 Å thick, with its lowest 50% of atoms held. In rev-vdW-DF2 its surface energy is 10% above that of the lowest face that was tried, (0001). In rev-vdW-DF2's tests of this slab with Cl, CO and an adatom, a finer k-mesh than the energies' moved an energy of adsorption by up to 0.02 eV (1.0%), a wider cell (where the site was the same) by 0.008 eV (0.4%), and more held layers by 0.09 eV (4.8%), where the percentages are of those energies' mean size.", "method": "Plane-wave PAW DFT. rev-vdW-DF2 made the structures and vibrations, from starts that learned potentials proposed, and r²SCAN+rVV10, optB88-vdW and RPBE are single points on those structures. optB88-vdW is close kin to rev-vdW-DF2, so their agreement shows little, and RPBE has no dispersion, so it binds large fragments too weakly. A star marks what is adsorbed. Each fragment is alone in its cell on a clean face, where a film that grows is crowded and rough. Energies are electronic, with no zero-point energy unless they say so. The slab is Ru56, with its lowest 28 atoms held, in a cell of 0.93 nm² by 22.5 Å, with a dipole correction. Its k-mesh is 2×2 shifted for structures and 3×3 for energies, which are extrapolated from a Gaussian smearing of 0.2 eV. Each energy had a search for lower electronic states. rev-vdW-DF2's also tested for a magnet, and the other methods have spin only where it found one. Free molecules and solids were relaxed in rev-vdW-DF2 too, in cells and meshes of their own, and each method has one cutoff for them and the slab. Atoms count as bonded within 1.22 times the sum of their covalent radii plus 0.1 Å, and hollows of different stacking aren't told apart. Wavenumbers are with the slab held still, so by the reduced mass the stretch of a bond to one of its atoms is too low, by up to about half where that atom is much the lighter.", "search": "The learned potential PET-MAD relaxed 32 starts, which were made by docking it at random sites. It then tried 16 changes to the lowest. Another learned potential relaxed 96 more starts. DFT relaxed 5 of the proposed structures.", "known_errors": ["Against 9 binding energies of H, O and small molecules on Ru, Rh and Ir, derived from measurements, the mean absolute error was 0.33 eV (29% of the mean size) in rev-vdW-DF2, 0.49 (43%) in r²SCAN+rVV10, 0.33 (29%) in optB88-vdW and 0.29 (25%) in RPBE. In rev-vdW-DF2, all of them were too strong. RPBE's error is mostly that of NH₃ and two alkanes, which it binds too weakly or not at all. In rev-vdW-DF2, 7 differences between them of over 0.2 eV (0.61 on average) were 25% off, and 100% had the right sign. So rev-vdW-DF2 missed our pass mark (0.2 eV and 25%, with differences under 50% off and 85% right in sign). Trends between faces are barely tested. No measured case had a halogen, a precursor or a large ligand, or was on Mo or a compound.", "A random 75 early fragments were searched again, about three times as hard and from another seed. In rev-vdW-DF2 that found a state over 0.1 eV lower (3% of a mean formation energy) in 6 of them, by at most 0.8 eV. The larger ones among them had had about 50 to 65 starts on PET-MAD, where later ones have 112."], "adsorption_energy_eV": {"reaction": "CH3(g) → CH3*", "unpaired_electrons_in_the_gas": 1, "rev-vdW-DF2": -2.65, "r²SCAN+rVV10": -2.65, "optB88-vdW": -2.5, "RPBE": -1.96, "range": "0.69 eV, 28% of their mean size (0.15 eV without RPBE)", "signs": "agree"}, "formation_energy_eV": {"reaction": "CH4(g) → CH3* + 0.5 H2(g)", "rev-vdW-DF2": -0.19, "r²SCAN+rVV10": -0.31, "optB88-vdW": -0.09, "RPBE": 0.42, "range": "0.73 eV, 289% of their mean size (0.22 eV without RPBE)", "signs": "differ, but only by RPBE's"}, "desorption": {"about": "Whole, by detailed balance with an ideal gas, assuming that every collision sticks with no barrier, on 15 sites a nm². It may react sooner. The adsorbate's atoms vibrate harmonically on a rigid slab, with imaginary modes and those under 50 cm⁻¹ raised to that, which understates the entropy of what is loosely bound.", "°C": [200, 300, 400], "rev-vdW-DF2_zero_point_change_on_adsorbing_eV": 0.08, "free_energy_of_adsorption_at_10_Pa_eV": {"rev-vdW-DF2": [-1.45, -1.2, -0.96], "r²SCAN+rVV10": [-1.45, -1.2, -0.96], "optB88-vdW": [-1.29, -1.05, -0.8], "RPBE": [-0.75, -0.5, -0.26]}, "log10_rate_constant_per_s": {"rev-vdW-DF2": [-11.1, -6.3, -2.9], "r²SCAN+rVV10": [-11.1, -6.3, -2.9], "optB88-vdW": [-9.4, -4.9, -1.8], "RPBE": [-3.6, -0.1, 2.3], "range": [7.5, 6.2, 5.2], "range_without_RPBE": [1.7, 1.4, 1.1]}}, "in_rev-vdW-DF2": {"bonded": "C to 3 Ru", "bonds_to_the_slab_Å": {"C1–Ru(s)": [2.25, 2.27, 2.27]}, "own_bonds_Å": {"C1–H2": 1.13, "C1–H3": 1.12, "C1–H4": 1.13}, "bader_charge_e": -0.29, "bader_charges_e": {"C1": -0.41, "H2": 0.03, "H3": 0.06, "H4": 0.03}, "work_function_eV": {"clean": 5.2, "with_it": 4.8}, "d_band_centre_of_the_bonded_atoms_when_clean_eV": -1.38, "largest_move_of_a_slab_atom_Å": 0.04, "wavenumbers_cm-1": "218 241 356 387 435 528 1194 1231 1304 2624 2661 2820", "poses_and_their_eV_above_it_on_the_structures_mesh": [["C to 3 Ru", 0.0], ["C to 3 Ru", 0.22], ["C to 2 Ru; H to 1 Ru", 0.34]], "structure_Å": "C1 0.00 0.00 1.58; H2 0.51 0.90 2.04; H3 -1.03 0.00 2.02; H4 0.51 -0.90 2.03; Ru(s) -1.30 0.00 -0.25; Ru(s) 0.92 1.38 0.02; Ru(s) 0.91 -1.38 0.02"}, "run_times": ["a search for a fragment's poses with the learned potential PET-MAD (60 atoms): 90 s on 16 vCPUs (AMD EPYC).", "relaxations with a learned potential, and not DFT (60 atoms): 14 s on one shared H100.", "rev-vdW-DF2 relaxation of a slab, 6 runs (56 to 60 atoms): 27 to 330 s each on 16 vCPUs (AMD EPYC, Intel Xeon).", "rev-vdW-DF2 single point on a slab, with a search for lower electronic states, 3 runs (56 to 60 atoms): 19 to 584 s each on 16 vCPUs (AMD EPYC, Intel Xeon).", "r²SCAN+rVV10 single point on a slab, with a search for lower electronic states, 2 runs (56 to 60 atoms): 134 to 163 s each on 16 vCPUs (AMD EPYC).", "optB88-vdW single point on a slab, with a search for lower electronic states, 2 runs (56 to 60 atoms): 45 s each on 16 vCPUs (AMD EPYC).", "RPBE single point on a slab, with a search for lower electronic states, 2 runs (56 to 60 atoms): 29 to 65 s each on 16 vCPUs (AMD EPYC, Intel Xeon).", "rev-vdW-DF2 force constants of an adsorbate by finite differences in the DFT code (60 atoms): 780 s on 16 vCPUs (Intel Xeon)."]}